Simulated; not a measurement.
{"formula": "Sr3GdRhO6", "space_group": "R-3c", "property": "magnetic ground state among collinear orders", "method": {"name": "r²SCAN", "program": "dft", "known_error": "On compounds whose moments are Gd's in our tests, it told rightly whether a magnet has a net moment or is an antiferromagnet in 74 of 88, and gave a net moment to 14 of the 68 antiferromagnets. Its competing phases and elements may have used one too. Put on one zero, their energies agreed within 0.13 meV per atom in nine of ten, but about one magnetic run in fifty ended in another state."}, "notes": ["The moments are spins alone, and a site's is that within a sphere whose radius is about 0.4 of its atom's shortest bond.", "The gap in r²SCAN is typically 20 to 30% too narrow, by our tests."], "caution": "Some of these results are doubtful; see the notes after them.", "structure": {"cell": {"a": 9.793, "c": 11.413}, "sites": [["Sr", "18e", 0.3697, 0, 0.25], ["Gd", "6a", 0, 0, 0.25], ["Rh", "6b", 0, 0, 0], ["O", "36f", 0.0231, 0.1805, 0.3896]], "relaxed_in": "r²SCAN", "starting_structure": "a calculated one from the Materials Project"}, "values": {"magnetic_order": "ferromagnetic", "kind_of_order_is_decided_in_this_method": false, "net_moment_μB_per_formula_unit": 7.0, "magnetisation_T": 0.52, "site_moments_μB": {"Gd": 6.85}, "list_of_orders": [{"order": "spins opposed in all of the Gd–Gd pairs at 5.71 Å, all at 5.97 Å and none at 6.81 Å", "energy_meV_per_magnetic_atom": -0.1}, {"order": "spins opposed in all of the Gd–Gd pairs at 5.71 Å, 1/3 at 5.97 Å and 2/3 at 6.81 Å", "energy_meV_per_magnetic_atom": -0.1}, {"order": "spins opposed in half of the Gd–Gd pairs at 5.71 Å, half at 5.97 Å and 1/3 at 6.81 Å", "energy_meV_per_magnetic_atom": 0.0}, {"order": "spins opposed in half of the Gd–Gd pairs at 5.71 Å, half at 5.97 Å and all at 6.81 Å", "energy_meV_per_magnetic_atom": 0.0}, {"order": "parallel spins", "energy_meV_per_magnetic_atom": 0}]}, "ground_state": {"method": "r²SCAN", "program": "dft", "energy_above_hull_meV_per_atom": 0}, "notes_on_the_results": {"notes": ["By their coarse meshes of k-points, the list's energies can be several meV off.", "The lowest orders that were compared lie within 1 meV per magnetic atom of each other, so in this method the crystal would order only below about 10 K, if at all, unless other pairs of spins couple more strongly.", "The magnetic order is undecided, since the lowest states are too close to rank with confidence. One of them has opposed spins and no net moment, and the values are for another.", "No state is clearly lower than this one, of those found from six collinear starts. The list's distances and energies, per Gd, are from rougher runs with fewer k-points, on the structure relaxed from parallel spins. With the full k-points, and relaxed only where that promised a gain, the best other state lies 0.1 meV per Gd lower. That is so slight that parallel spins are shown by convention. The gap depends on the order: in r²SCAN and on the same k-points, another state, with opposed spins and no net moment, has a gap that is 0.05 eV wider. The list leaves out further states, from 0.0 up."]}}